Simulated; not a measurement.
{"formula": "Sr2IrAu3Sn4", "space_group": "P-4m2", "property": "orbital make-up of the electronic states", "method": {"name": "r²SCAN, with Löwdin's projections of the states", "program": "our DFT code", "known_error": "In our tests on 61 crystals, our DFT code and VASP agreed within 0.05 eV on a centre and 1 point on a share nine times in ten, but another choice of orbitals often changes a share by 10 to 60% of itself, and typically moves a centre by 0.1 eV, or by 0.3 for an early metal's d and 0.7 for a metal's p."}, "notes": ["Our DFT code projects the states on free atoms' orbitals, made orthogonal by Löwdin's method, and our own script averages over energy, so counts and shares are approximate.", "A shell's centre is the mean energy of the middle 80% of its filled states, over all its element's atoms, and its marks are the means around their 10% and 90% points. Its count includes its share of the bonds, so a formally empty shell has one too.", "Energies are from the Fermi level, and states are counted down to −12 eV, or −17 for Sn 5s and Sn 5p. A shell may have gaps between its marks, so its centre is a mean and needn't be a level. Weight in a distant band can pull a mark far out, and the centre too.", "Densities of states are of both spins, and are converged to about 5%, except beside narrow peaks and in dips. Those at the Fermi level are averaged over about 0.1 eV, so beside a steep edge they take in its tail.", "The rest of the states lies in shells that aren't named, such as most elements' outer s, or in no orbital, as between the atoms. Most metals' empty p shells aren't projected on, so their neighbours' counts and shares take in part of that weight.", "The empty d shell of Sr is projected on for the shares, and not for the counts.", "The d shell of Sr is wide enough to take in part of the neighbours' states, so its weight at the Fermi level can be too high.", "These states are calculated without spin–orbit coupling, which would split Au 5d, Ir 5d and Sn 5p."], "values": {"filled_shells": {"Ir 5d": {"electrons_per_atom": 8.4, "centre_eV": -2.24, "lower_mark_eV": -3.9, "upper_mark_eV": -0.7}, "Au 5d": {"electrons_per_atom": 9.7, "centre_eV": -5.2, "lower_mark_eV": -6.1, "upper_mark_eV": -3.8}, "Sn 5s": {"electrons_per_atom": 1.6, "centre_eV": -7.65, "lower_mark_eV": -9.9, "upper_mark_eV": -2.3}, "Sn 5p": {"electrons_per_atom": 3.1, "centre_eV": -3.26, "lower_mark_eV": -6.5, "upper_mark_eV": -0.6}}, "states_at_the_fermi_level_per_eV_per_atom": 0.49, "mean_states_per_eV_per_atom_in_ranges_from_the_fermi_level": {"−1.5 to 0 eV": 0.49, "−0.3 to 0 eV": 0.46, "0 to 0.3 eV": 0.48, "0 to 1.5 eV": 0.38}, "shares_at_the_fermi_level_percent": {"Sn 5p": 38, "Ir 5d": 20, "Sr 4d": 17, "Au 5d": 7, "Sn 5s": 7, "the rest": 11}, "states_at_the_fermi_level_per_eV_per_atom_of_its_element": {"Sr 4d": 0.42, "Ir 5d": 1.0, "Au 5d": 0.11, "Sn 5s": 0.084, "Sn 5p": 0.46}}, "structure": {"cell": {"a": 4.668, "c": 11.219}, "sites": [["Sr", "2g", 0, 0.5, 0.2395], ["Ir", "1a", 0, 0, 0], ["Au", "1b", 0.5, 0.5, 0], ["Au", "2g", 0, 0.5, 0.6412], ["Sn", "1c", 0.5, 0.5, 0.5], ["Sn", "1d", 0, 0, 0.5], ["Sn", "2g", 0, 0.5, 0.8809]], "relaxed_in": "r²SCAN", "starting_structure": "a calculated one from the Alexandria database"}, "ground_state": {"method": "r²SCAN", "program": "our DFT code", "energy_above_hull_meV_per_atom": 72, "magnetic_order": "none"}, "repeats": [{"of": "the analysis of the shells", "report": ["Our own script projected VASP's r²SCAN states of our DFT code's structure on free atoms' orbitals, made orthogonal by Löwdin's method, so counts and shares are approximate.", "Filled states per atom, of the shells that this analysis covers, with their centre, and in brackets their mean energies around the 10% and the 90% mark: Ir 5d, 8.3 electrons at −2.23 eV (−3.91 to −0.70); Au 5d, 9.6 electrons at −5.23 eV (−6.15 to −3.82); Sn 5s, 1.6 electrons at −7.61 eV (−9.87 to −2.29); Sn 5p, 3.1 electrons at −3.26 eV (−6.54 to −0.60).", "Energies are from the Fermi level, and states are counted down to −12 eV, or −17 for Sn 5s and Sn 5p. A shell may have gaps between its marks, and a little weight in a distant band can pull either one far out."]}, {"of": "the analysis of the Fermi level", "report": ["Our own script projected VASP's r²SCAN states of our DFT code's structure on free atoms' orbitals, made orthogonal by Löwdin's method, so counts and shares are approximate.", "States at the Fermi level, per eV and per atom of each element: Sr 4d 0.416, Ir 5d 0.986, Au 5d 0.109, Sn 5s 0.084 and Sn 5p 0.456. So the states there are 17% Sr 4d, 20% Ir 5d, 7% Au 5d, 7% Sn 5s, 38% Sn 5p and 11% in other orbitals. The d shell of Sr is wide enough to take in part of its neighbours' states, so its share can be too high.", "All the states, of both spins, per eV and atom: 0.484 at the Fermi level. Below it they average 0.463 over 0.3 eV and 0.489 over 1.5 eV, and above it 0.480 and 0.377.", "Within 1.5 eV of the Fermi level, and averaged over about 0.1 eV, that density is highest (0.57) at −1.25 eV. It is lowest (0.21) at the upper end of that range."]}], "notes_on_the_results": {"notes": ["Within 1.5 eV of the Fermi level the density of states, per eV and atom and averaged over about 0.1 eV, is highest (0.57) at −1.25 eV. Within 1.5 eV of the Fermi level it is lowest (0.21) at the upper end of that range."]}, "run_times": {"this_property": ["Our DFT code, r²SCAN single point with density of states, 2 runs (10 atoms, 256 k-points, 1,176-point k-mesh for the density of states): 42 to 64 s each on 16 vCPUs.", "Of these, the runs added for the analysis of the shells (methods run: r²SCAN) used 11 vCPU-minutes.", "Of these, the runs added for the analysis of the Fermi level (methods run: r²SCAN) used 17 vCPU-minutes.", "A calculation may also rest on runs that weren't added for it."]}}